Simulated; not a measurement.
{"formula": "Ce2RuZn4", "space_group": "P4/nmm", "property": "electric field gradients and quadrupole couplings", "method": {"name": "r²SCAN", "program": "dft", "known_error": "In our tests on 74 crystals, none a known magnet or with a U, 83 quadrupole couplings lay typically 10% from the measured ones, but small ones can be far off, and in four salts with nearly degenerate d orbitals Fe's Mössbauer splittings were mostly 1.6 to 3 times too large."}, "notes": ["The gradients are for atoms at rest. Vzz is the tensor's principal value of largest size. A coupling is the size of eQVzz/h, for the isotope's tabulated quadrupole moment Q (Stone, IAEA, INDC(NDS)-0833, 2021). A site's number counts its element's sites in the structure's order.", "Spin–orbit coupling is left out, which can move the gradients at and beside Ce. In our tests it moved some heavy elements' by next to nothing, and Bi's in Bi₂Se₃ by over half.", "The gradients are those of the magnetic state, whose order, uneven filling of the orbitals or slight distortion can give a site a gradient or an asymmetry that the structure's symmetry forbids. Where it makes a site's atoms differ, the largest is given. An NQR line leaves out the hyperfine field of that order, which would split it.", "The remaining notes are on the crystal's structure and ground state.", "r²SCAN leaves the 4f electron of trivalent Ce at the Fermi level, which can make an insulator a metal. A partly filled 4f shell has several states in r²SCAN, and a calculation can end in one that is up to 0.1 eV per atom above the lowest.", "r²SCAN can give a metal moments that are too large, or that the real one lacks, and can choose the wrong order."], "caution": "Some of these results are doubtful; see the notes after them.", "values": {"sites": {"Ce1": {"Vzz_1e21_V_per_m2": null}, "Ce2": {"Vzz_1e21_V_per_m2": null}, "Ru": {"Vzz_1e21_V_per_m2": 21.4, "asymmetry": 0.01, "isotope": "101Ru", "quadrupole_coupling_size_MHz": 239, "highest_NQR_line_MHz": 71.6}, "Zn": {"Vzz_1e21_V_per_m2": 3.92, "asymmetry": 0.6, "Vzz_axis": "at 85° to its shortest bond (to Zn)", "isotope": "67Zn", "quadrupole_coupling_size_MHz": 11.6, "highest_NQR_line_MHz": 3.27}}}, "structure": {"origin_choice": 2, "cell": {"a": 7.143, "c": 5.164}, "sites": [["Ce", "2a", 0.75, 0.25, 0], ["Ce", "2c", 0.25, 0.25, 0.2166], ["Ru", "2b", 0.75, 0.25, 0.5], ["Zn", "8j", 0.0665, 0.0665, 0.7047]], "relaxed_in": "r²SCAN", "starting_structure": "a calculated one from the Materials Project"}, "ground_state": {"method": "r²SCAN", "program": "dft", "energy_above_hull_meV_per_atom": 0, "magnetic_order": "antiferromagnetic", "kind_of_order_is_decided_in_this_method": false}, "notes_on_the_results": {"notes": ["In 10²¹ V/m², Vzz comes out as +15.7 (asymmetry 0.03) at Ce1 and −1.72 (asymmetry 0.01) at Ce2. That isn't given as a value, since the f shell may be partly filled, and this calculation can't be relied on for which of its orbitals are filled.", "At Ru, a coarser mesh of k-points may change the gradient by up to a quarter, or by 0.04 × 10²¹ V/m² where it is small.", "The remaining notes are on the crystal's structure and ground state.", "The magnetic order is undecided, since the states that were compared may fill their orbitals differently."]}, "run_times": {"this_property": ["r²SCAN single point with electric field gradients, 3 runs (28 atoms, spin-polarised): from 8.0 min (192 k-points) to 17 min (96 k-points) on 16 vCPUs (AMD EPYC), summing to 40 min."]}}